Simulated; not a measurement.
{"formula": "ZrVCr", "space_group": "Imma", "property": "altermagnetism and spin splitting", "method": {"name": "r²SCAN", "program": "The DFT code and BoltzTraP2 26.3.1", "known_error": "Its classing of a given order agreed with a second analysis for all 137 antiferromagnets in our tests, and r²SCAN overstated the largest splitting by 40% in the one metal that we set against photoemission (Yang et al., arXiv:2405.12575)."}, "notes": ["The remaining notes are on the crystal's structure and ground state.", "r²SCAN puts the magnetic metals Cr, Fe and Co too low in energy beside many of their compounds, so one that has been made can seem unstable, most of all where that element is among its competing phases.", "r²SCAN can give a metal moments that are too large, or that the real one lacks, and can choose the wrong order."], "caution": "The crystal's structure or ground state is in some doubt; see the notes after the results.", "structure": {"cell": {"a": 5.102, "b": 5.178, "c": 7.487}, "sites": [["Zr", "4e", 0, 0.25, 0.6259], ["V", "4a", 0, 0, 0], ["Cr", "4c", 0.25, 0.25, 0.25]], "relaxed_in": "r²SCAN", "starting_structure": "a calculated one from the Alexandria database"}, "values": {"is_altermagnet": true, "largest_spin_moment_within_a_sphere_μB": 2.27, "wave_type": "d", "mean_splitting_in_the_top_1_eV_of_filled_states_eV": 0.125, "mean_splitting_in_the_bottom_1_eV_of_empty_states_eV": 0.13, "largest_splitting_in_those_filled_states_eV": 0.82, "largest_spin_polarisation_of_a_current_percent": 33, "is_clearly_below_other_sorts_of_order": null, "best_other_order_less_best_altermagnet_meV_per_magnetic_atom": 16}, "ground_state": {"method": "r²SCAN", "program": "dft", "energy_above_hull_meV_per_atom": 66, "magnetic_order": "antiferromagnetic"}, "notes_on_the_results": {"notes": ["In the calculated order, spins are opposed in all of the Cr–Cr pairs at 2.55 Å. The real crystal's pattern can be another.", "It is an altermagnet, of d-wave type. No translation or inversion takes one spin's atoms to the other's, but a twofold rotation does. So the two spins' bands are split, with a sign that changes across two surfaces through Γ. Of the orders that were searched, the best that isn't an altermagnet lies 16 meV per Cr higher. An order that alternates from cell to cell is no altermagnet. For each of the 5 distinct ways to double the cell, the one that is most like this order was also run, with no atom moved from this order's own relaxed structure. The lowest of those, which alternates across the (011) planes, lies 51 meV per Cr higher. The energy that is given for the best other order counts the lowest of the doubled cells too.", "The splittings leave out spin–orbit coupling, and are between each band and the same band of the other spin at its k-point. A mean splitting is over a mesh of 1,009 k-points that is skewed to keep off the planes where symmetry allows no splitting. The largest splitting found in the top 1 eV of the filled states is 0.82 eV, between −0.05 and +0.77 eV from the Fermi level, at a point near k = (0.22, 0.11, 0.33). Bands are paired in order of energy, which understates a splitting where they cross. By BoltzTraP2, at 300 K and with one relaxation time for both spins, a current is polarised by up to 33%, one way along [3 1 2] and the other way along [3 1 −2]. Here k is in the reciprocal axes of the conventional cell.", "The remaining notes are on the crystal's structure and ground state.", "In its magnetic order, a distortion strains the crystal by up to 0.2%, which is averaged out in the structure that is given."]}, "run_times": {"this_property": ["r²SCAN single point with band energies (6 atoms, 10×10×10 k-mesh, bands at 504 k-points, spin-polarised): 63 s on 16 vCPUs (AMD EPYC).", "BoltzTraP2, band interpolation and Boltzmann transport for one spin (6 atoms, 8 bands, 973 irreducible k-points): 8 s on 16 vCPUs (AMD EPYC).", "r²SCAN single point, 6 runs (spin-polarised): from 22 s (6 atoms, 384 k-points) to 66 s (12 atoms, 192 k-points) on 16 vCPUs (AMD EPYC), summing to 3.9 min.", "Together these used 81 vCPU-minutes."]}}